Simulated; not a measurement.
{"property": "capture of carriers at a defect's level", "host": "β-Ga₂O₃", "formula": "Ga2O3", "space_group": "C2/m", "defect": "Ca on a site of Ga next to an interstitial Ga", "symbol": "Ca_Ga–Ga_i", "level": "(+1/0)", "lies_on": "site 2 of Ga's 2 kinds (6 O at a mean 2.00 Å in the crystal)", "series": ["Capture at the levels of Ca_Ga–Ga_i in β-Ga₂O₃", "Capture at the (+1/0) level of Ca_Ga in β-Ga₂O₃, alone and with a neighbouring defect", "Capture at the (+1/0) level of Ga_i in β-Ga₂O₃, alone and with a neighbouring defect"], "method": "Every value is calculated by DFT, and not measured, in our plane-wave PAW DFT code. Each is under its method's name: the screened hybrid HSE06; DD-r²SCAN, which is r²SCAN with a share of 1/ε∞ = 0.265 of unscreened exact exchange; the middle-range hybrid HISS; or plain r²SCAN, whose gap is too narrow. The cell has 170 sites, on r²SCAN's lattice, with one mean-value k-point and smooth cutoffs centred on 510 eV (HSE06 and HISS) and 540 eV (DD-r²SCAN and r²SCAN). Each charge's start came from a search of many sites, shapes and spins in r²SCAN and HSE06, on an earlier build. HSE06 relaxed those starts. To find two states that a downhill path joins, one charge's structure is then given the other charge and relaxed. Each method relaxed both states at those spins, and followed each along the line through the minima, with closed shells kept unpolarised. Lower electronic states were searched for at both minima's structures, and not at the other points. The points take a looser SCF tolerance than the default, which moved a test's energy by under 0.2 meV. Where the carrier leaves its orbital on the defect, the difference of the two curves is extended as a straight line. Levels have Kumagai and Oba's correction (Phys. Rev. B 89, 195205), and count from that method's own band edges. The ions beyond the cell are added, as a second vibration that a point charge displaces, to the relaxation energies, Huang–Rhys factors, light, barriers and cross-sections. Cross-sections follow Alkauskas, Yan and Van de Walle (Phys. Rev. B 90, 075202), on each method's anharmonic curves. All take HSE06's electron–phonon coupling with the bands within 26 meV of the edge, uncorrected for the cell's charge, and a point charge's Sommerfeld factor at HSE06's harmonic mean mass. That analysis is by our own code. There is no spin–orbit coupling, dispersion term, vibrational entropy or narrowing of the gap by vibrations.", "lab_check": {"result": "This kind missed most of the marks that were set before it was compared with measurements. Only its levels passed. The figures are HSE06's, mostly for Si, Ge and GaN, and no gate oxide or silicon nitride was checked.", "levels": "Passed in HSE06 and DD-r²SCAN, and missed in the other two. 55 of 57 were found, and missed by 0.13 eV on average (10% of the gap), and by up to 0.67. DD-r²SCAN's missed by 0.13, HISS's by 0.18 and r²SCAN's by 0.28. Differences within a host missed by 0.14 eV, which is 90% of their mean size, though those over 0.2 eV had the right sign in 93% of pairs. The only three in oxides (Ga₂O₃ and ZnO) were all about 0.4 eV too shallow (34 to 71% of their depth). HSE06's gaps of GaN and AlN are 8% too narrow, and the other hybrids' 5 to 16% too wide. Oxides' gaps may be further off.", "relaxation_energies": "Missed. 20 were too large by 0.17 eV on average (53% of the measured mean), as an offset and not a factor, and the other hybrids' were larger still. In GaN about 0.07 eV of that comes from how the measured ones are defined. Changes within a host were good to 28%, and those over 0.1 eV had the right sign in 96% of pairs. Ten phonon energies were 37% too low, largely as they leave out the ions beyond the cell.", "light": "Missed. All 16 energies were too low, by 0.45 eV on average (17%; DD-r²SCAN's missed by 12% and HISS's by 11%) and by up to 1.3 in ZnO, though changes over 0.2 eV within a host all had the right sign. Ten widths in GaN were within 11% on average, but their order was unreliable.", "cross_sections": "Missed badly. 30 of 44 got a value. The 16 that release under three times their relaxation energy were off by a median factor of 10, and by up to 10⁵. The other 14 were off by a median factor of about 6,000, and by up to 10¹⁰ or more, nearly all too low, as were all 7 at attractive centres.", "barriers": "Missed. The cross-sections' own had a value for only 11, which missed by 0.02 eV on average, or as much as their size. Of the 16 classical barriers on the curves, 8 were under 0.1 eV, and the rest were 0.12 to 2.3 eV. So a high barrier or a small cross-section here doesn't show that the real capture is slow."}, "known_error": "A random sample, of 69 levels of 25 defects, was repeated in HSE06 in a cell about twice as large, at one k-point. In gaps over 2 eV the levels moved by 0.3% of the gap on average, the relaxation energies by 1.5% of their mean and the barriers by 5% of theirs. In narrower gaps those were 1.3%, 7% and 27%, the last mostly in a few cases. Cross-sections typically moved under twofold, but at worst by over 10⁵ (in Ge). By the later, fuller set of those repeats, about one in nine distances between the minima, and one in seven Huang–Rhys factors, moved by 10% or more. Searching 26 crossings in all coordinates changed their barriers by about 20% of their mean, and lowered 5 by over 0.1 eV. In a small cell, VASP's HSE06 repeated 172 sums of the two relaxation energies to 0.3% of their mean in the wider gaps, and to 0.5% in the narrower. In one more it ended in another electronic state, and was 55% higher. A barrier that rests on an extended curve is rough. Searching 61 defects again, with three times the random moves, found a lower state at 7 of their 183 stable charges (4%).", "definitions": "Q is the mass-weighted distance along the straight line from the higher charge's minimum (x = 0) to the lower's (x = 1). A charge's relaxation energy is its energy at the other's structure above its own minimum. Its phonon energy is from the cell's curvature along Q about that minimum, and its Huang–Rhys factor counts the phonons in its relaxation. A barrier on the curves is the least classical energy at which the two states meet, with the carrier at its band's edge. Tunnelling or a crossing off the line can make a real activation energy far lower, and a repulsive centre's field adds to it. Marcus's is (released − λ)²/4λ, for the mean relaxation energy λ, where the two are within twofold. A capture is inverted if it releases more than the final charge's relaxation energy. Light's energies are vertical ones, between the level and that band's edge. They're given where they lie in the gap and both charges keep the carrier on the defect, and don't show that it glows. A width is at half height, for a Gaussian. It takes one vibration along the line for all those in the cell, and so is narrower than they would give wherever soft and stiff ones both take part. A cross-section is for direct capture by many phonons alone, into one final structure, and is the coefficient over √(3kT/m), with the density-of-states mass. It leaves out capture through excited or hydrogen-like states, other vibrations, Auger capture and light, so a real one can be far larger. The carrier is taken to be in its band, though many oxides trap holes by themselves. A host's atom between the sites, with an empty site beside it, has sometimes just swung aside by about 1 Å, with its bonds whole. A small v is a vacancy.", "notes_with_values_in_HSE06_unless_they_name_another_method": ["In this host HSE06 traps a hole with no defect, about 0.24 eV from its band's edge. So a defect binds one only by as much as its level is deeper than that.", "Some of these results are doubtful; see the notes after them."], "band_gap_eV": {"HSE06": 4.21, "DD-r²SCAN": 5.54, "HISS": 5.39, "r²SCAN": 3.02}, "level_above_valence_band_eV": {"HSE06": 3.7, "DD-r²SCAN": 4.52, "HISS": 4.41, "r²SCAN": 2.82}, "distance_between_the_minima_u½Å": {"HSE06": 2.93, "DD-r²SCAN": 3.07, "HISS": 3.26, "r²SCAN": 2.76}, "longest_move_of_an_atom_Å": {"HSE06": 0.25, "DD-r²SCAN": 0.25, "HISS": 0.25, "r²SCAN": 0.24}, "part_of_each_relaxation_energy_from_ions_beyond_the_cell_eV": 0.3, "states": [{"charge": 1, "net_spin_μB": 1, "structure_in_HSE06": "One Ca lies on a 6-fold site of Ga, with 6 O at 2.16 to 2.31 Å. A 6-fold site of Ga is empty, 1.39 Å from the Ga, 4.87 Å from the Ca and 1.08 Å from the Ga.", "relaxation_energy_eV": {"HSE06": 1.32, "DD-r²SCAN": 1.44, "HISS": 1.54, "r²SCAN": 1.15}, "phonon_energy_meV": {"HSE06": 31, "DD-r²SCAN": 33, "HISS": 32, "r²SCAN": 29}, "Huang_Rhys_factor": {"HSE06": 37.0, "DD-r²SCAN": 39.0, "HISS": 42.0, "r²SCAN": 33.0}}, {"charge": 0, "net_spin_μB": 0, "structure_in_HSE06": "One Ga lies between the sites, with 4 O at 1.93 to 2.05 Å and 1 Ga at 2.25 Å. One Ca lies on a 6-fold site of Ga, with 6 O at 2.17 to 2.32 Å. Those two atoms are 3.58 Å apart. Of the host's other atoms, these have drawn apart: O–Ga from 1.94 to 3.00 Å, O–Ga from 1.94 to 2.96 Å and O–Ga from 2.01 to 2.86 Å.", "relaxation_is_a_rough_one_from_an_extended_curve_in": "HSE06 and r²SCAN", "relaxation_energy_eV": {"HSE06": 1.0, "DD-r²SCAN": 1.14, "HISS": 1.3, "r²SCAN": 0.77}, "phonon_energy_meV": {"HSE06": 32, "DD-r²SCAN": 33, "HISS": 34, "r²SCAN": 30}, "Huang_Rhys_factor": {"HSE06": 25.0, "DD-r²SCAN": 29.0, "HISS": 34.0, "r²SCAN": 19.0}}], "electron_capture": {"reaction": "Ca_Ga–Ga_i(+1) + e⁻ → Ca_Ga–Ga_i(0)", "centre": "attractive", "energy_released_eV": {"HSE06": 0.5, "DD-r²SCAN": 1.02, "HISS": 0.98, "r²SCAN": 0.2}, "barrier_rests_on_an_extended_curve_in": "HSE06", "barrier_on_the_curves_eV": {"HSE06": 0.08, "DD-r²SCAN": 0.01, "HISS": 0.03}, "Marcus's_barrier_eV": {"HSE06": 0.09, "DD-r²SCAN": 0.01, "HISS": 0.03, "r²SCAN": 0.15}, "absorbed_light_that_frees_the_carrier_eV": {"HSE06": 1.82, "DD-r²SCAN": 2.47, "HISS": 2.52, "r²SCAN": 1.34}, "doubts_on_the_cross_section": "A value over 1.6e-13 cm² passes what s-wave scattering allows at 300 K, so it only shows that the capture is very fast.", "direct_multiphonon_cross_section_at_300_K_cm²": {"HSE06": 2.2e-13, "DD-r²SCAN": 4e-12, "HISS": 1.6e-12, "r²SCAN": 2.2e-14}, "its_range_among_the_hybrids_in_decades": 1.3, "in_HSE06": {"coupling_eV_per_u½Å": 0.21, "coupling_taken_at": "Ca_Ga–Ga_i(0)", "Sommerfeld_factor_at_300_K": 7.7, "coefficient_at_300_K_cm³_per_s": 4.9e-06, "cross_section_cm²": {"150 K": 1.9e-13, "450 K": 2.4e-13}, "its_activation_energy_near_300_K_eV": 0.01}}, "hole_capture": {"reaction": "Ca_Ga–Ga_i(0) + h⁺ → Ca_Ga–Ga_i(+1)", "centre": "neutral", "energy_released_eV": {"HSE06": 3.7, "DD-r²SCAN": 4.52, "HISS": 4.41, "r²SCAN": 2.82}, "Marcus's_barrier_eV": {"HSE06": 1.4, "DD-r²SCAN": 2.01, "HISS": 1.57, "r²SCAN": 0.91}, "emitted_light_eV": {"HSE06": 2.39, "DD-r²SCAN": 3.07, "HISS": 2.87, "r²SCAN": 1.68}, "its_width_at_0_K_eV": {"HSE06": 0.56, "DD-r²SCAN": 0.57, "HISS": 0.58, "r²SCAN": 0.54}, "direct_multiphonon_cross_section_at_300_K_cm²": {"HSE06": "under 1e-24", "DD-r²SCAN": "under 1e-24", "HISS": "under 1e-24", "r²SCAN": 7.3e-23}, "in_HSE06": {"coupling_eV_per_u½Å": 0.0073, "coupling_taken_at": "Ca_Ga–Ga_i(0)", "Sommerfeld_factor_at_300_K": 1.0}}, "agreement_between_methods": {"the_level_lies": {"in the gap's upper half": "HSE06, DD-r²SCAN, HISS and r²SCAN"}, "the_lower_barrier_on_the_curves_is": {"the electron's": "HSE06, DD-r²SCAN, HISS and r²SCAN"}, "the_electron's_capture_is": {"not inverted": "HSE06, DD-r²SCAN, HISS and r²SCAN"}, "the_hole's_capture_is": {"inverted": "HSE06, DD-r²SCAN, HISS and r²SCAN"}, "range_of_λ_among_the_hybrids_as_percent_of_its_mean": 20}, "atoms_in_HSE06": {"orbital_that_takes_the_carrier": "By Löwdin's projections at x = 0.5 and one k-point, which can make like atoms differ, it has 24% on Ga2 (mostly s), 17% on Ga1 (mostly p), 9% on O3 (mostly p), 9% on O2 (mostly p) and 6% on O7 (mostly p), and 6% on the half of the atoms that is furthest from the defect.", "bonds_and_near_distances_that_change_most_Å_from_+1_to_0": ["O8–Ga2 2.122 → 2.487", "Ga1–Ga2 2.472 → 2.249", "Ga1–O7 1.928 → 2.047", "O8–Ga3 2.130 → 2.012", "O3–Ga1 1.872 → 1.987", "Ga1–O2 1.857 → 1.956"], "columns": "atom | place at x = 0, in Å from the defect's middle | move to x = 1, in Å | moments at x = 0 and 1, in μB | Bader charges likewise", "nearest_atoms": ["Ga1 | -0.21 0.42 0.01 | 0.03 0.02 0.02 | 0.18 0.00 | 1.69 1.43", "Ca1 | -2.27 -1.17 2.52 | 0.04 -0.01 -0.04 | 0.00 0.00 | 1.59 1.59", "Ga2 | 1.64 0.38 -1.62 | -0.13 0.00 0.18 | 0.26 0.00 | 1.60 1.33", "O1 | 3.01 0.38 -0.43 | 0.10 0.00 -0.12 | 0.05 0.00 | -1.33 -1.35", "O2 | 0.49 2.09 0.43 | -0.15 0.17 0.09 | 0.08 0.00 | -1.33 -1.35", "O3 | 0.39 -1.29 0.48 | -0.16 -0.14 0.09 | 0.08 0.00 | -1.33 -1.35", "O4 | 1.05 1.99 -2.42 | 0.01 0.00 -0.01 | 0.06 0.00 | -1.33 -1.34", "O5 | 1.05 -1.25 -2.39 | 0.01 0.01 -0.01 | 0.06 0.00 | -1.33 -1.34", "O6 | -1.78 0.58 1.11 | -0.01 0.01 -0.01 | 0.00 0.00 | -1.38 -1.38", "O7 | -1.27 0.37 -1.59 | -0.07 0.01 -0.06 | 0.07 0.00 | -1.35 -1.36", "O8 | 3.11 0.36 -3.16 | 0.11 0.00 -0.09 | 0.00 0.00 | -1.36 -1.35", "O9 | -4.40 -1.17 2.20 | 0.02 0.00 0.01 | 0.00 0.00 | -1.36 -1.36", "O10 | -1.85 -2.96 1.35 | -0.06 -0.04 0.00 | 0.00 0.00 | -1.36 -1.36", "O11 | -0.23 -1.14 3.48 | 0.01 0.00 0.02 | 0.00 0.00 | -1.37 -1.37", "Ga3 | 5.23 0.36 -2.99 | -0.01 0.00 -0.03 | 0.00 0.00 | 2.05 2.05"]}, "curves_in_HSE06": {"columns": "x | Q in u½Å | the cell's energy in eV above its own minimum, of Ca_Ga–Ga_i(+1) | of Ca_Ga–Ga_i(0). Brackets mark a point that the curve leaves out, as one charge's electrons are changing their state there or before it, and a dash one that wasn't obtained.", "points": ["-1.50 | -4.39 | 2.736 | –", "-1.24 | -3.63 | 1.575 | (2.383)", "-0.79 | -2.32 | 0.582 | (1.371)", "-0.37 | -1.09 | 0.135 | (0.939)", "0.00 | 0.00 | 0.000 | (0.635)", "0.25 | 0.73 | 0.063 | 0.422", "0.75 | 2.19 | 0.569 | 0.061", "1.00 | 2.93 | 1.019 | 0.000", "1.39 | 4.06 | 1.991 | 0.182", "1.69 | 4.96 | 3.000 | 0.622", "2.02 | 5.90 | 4.293 | 1.418", "2.34 | 6.86 | (5.835) | 2.619"]}, "host_crystal": {"primitive_cell_Å": ["0.0000 3.0398 0.0000", "-1.3888 0.0000 5.6410", "6.1283 -1.5199 0.0022"], "supercell_matrix": [[-2, -2, -1], [-4, 1, 0], [1, -1, -2]], "nearest_image_Å": 12.6, "means_over_directions_in_r²SCAN": {"optical_permittivity": 3.78, "static_permittivity": 11.0, "mean_longitudinal_optical_phonon_meV": 80}, "masses_of_one_band_and_valley_in_HSE06": {"electron": {"density_of_states": 0.27, "harmonic_mean": 0.27}, "hole": {"density_of_states": 3.7, "harmonic_mean": 3.6}}}, "notes_on_the_results": {"notes_with_values_in_HSE06_unless_they_name_another_method": ["Ca_Ga–Ga_i(+1) is never the lowest charge (a negative U), by at least 0.29 eV: +2 and 0 are equal at 4.00 eV from the valence band's edge."]}, "run_times": ["HSE06 relaxation and search for lower electronic states in our DFT code, 3 runs (171 atoms): 21 to 33 s each on one H100.", "HSE06 in our DFT code: both charges' relaxations, the points of both curves, and the searches for lower electronic states (171 atoms): 217 s on one H100.", "HSE06 relaxation of the perfect supercell, and band edges in the primitive cell, in our DFT code (170 atoms): 19 s on one H200.", "HSE06 electron–phonon couplings with the band edges in our DFT code (171 atoms): 171 s on one H100.", "DD-r²SCAN in our DFT code: both charges' relaxations, the points of both curves, and the searches for lower electronic states (171 atoms): 421 s on one H100.", "DD-r²SCAN relaxation of the perfect supercell, and band edges in the primitive cell, in our DFT code (170 atoms): 17 s on one H200.", "HISS in our DFT code: both charges' relaxations, the points of both curves, and the searches for lower electronic states (171 atoms): 262 s on one H100.", "HISS relaxation of the perfect supercell, and band edges in the primitive cell, in our DFT code (170 atoms): 51 s on one H200.", "r²SCAN in our DFT code: both charges' relaxations, the points of both curves, and the searches for lower electronic states (171 atoms): 1,159 s on 32 vCPUs (Intel Xeon Platinum 8488C).", "r²SCAN relaxation of the perfect supercell, and band edges in the primitive cell, in our DFT code (170 atoms): 20 s on 32 vCPUs (AMD EPYC)."]}